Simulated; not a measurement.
{"formula": "InCrO3", "space_group": "R-3", "property": "lattice thermal conductivity", "of": {"temperature_K": 300}, "method": {"name": "the phonons' Boltzmann equation with three-phonon, four-phonon and isotope scattering but none by spins, and wave-like tunnelling between branches, on forces from r²SCAN+U", "program": "The DFT code, phono3py 4.13 and FourPhonon 1.3, with our own scripts for the force constants", "known_error": "In our test of r²SCAN near 300 K on 44 crystals that are bonded in three dimensions, it lay typically 13% above single crystals' measured values and 50% above polycrystals', and one in ten was off by a factor of 2. None of those was a metal or a magnet, or held hydrogen."}, "notes": ["The conductivity is a mean over directions, for the perfect lattice as it is at 0 K, whether or not that survives to this temperature.", "The force constants were fitted to the forces in 142 randomly displaced supercells, with Born charges found by perturbation theory with PBEsol+U, on the crystal as relaxed in that, with a U of 2.8 eV on Cr.", "The forces are those of the ferromagnetic state that was calculated, at 0 K. Heat that the spins carry is left out, and so is their scattering of phonons. That scattering would lower the lattice's part, above all where the spins are disordered. In our test at 300 K, MnF₂, MnO and MnTe, and NiO and Fe₂O₃ with a U, came out at 0.7 to 1.4 times their measured conductivities, but Cr₂O₃ at 3.4 times.", "The strongest bonds set the cubic forces' share, which says little of a loosely held atom.", "The carriers' medians are weighted by the heat that each mode carries, and that of the free path needn't be the product of the other two. These medians follow whichever modes still carry the heat, so more scattering can raise them.", "Branches are counted from the lowest at each wavevector.", "The phonons' mesh has 1,089 wavevectors, and a listed mode's share of the heat is that of all its equivalent wavevectors together. The modes nearest Γ also stand for the longer waves that the mesh misses, so their shares, and those of the lowest frequencies, depend on the mesh.", "Tunnelling between branches is in the conductivity, and is left out of the shares of the heat and of the medians.", "The grains' walls are taken to scatter every phonon. The values by axis within one grain include tunnelling.", "The crystal is taken as perfectly ordered, and any mixing of its elements on one kind of site, as in a solid solution, would usually lower the conductivity, and greatly if their masses differ widely.", "The heat capacity and the diffusivity too are the vibrations' alone.", "Wavevectors q are in the reciprocal axes of the conventional cell.", "The remaining notes are on the crystal's structure and ground state.", "In our tests on oxides, the gap in r²SCAN with a U missed measured ones by 0.5 eV on average, and was about as often too wide as too narrow.", "r²SCAN+U can choose the wrong magnetic order, or give one to a crystal that really has none."], "caution": "The crystal's structure or ground state is in some doubt; see the notes after the results.", "values": {"conductivity_W_per_m_K": 15, "conductivity_by_axis_W_per_m_K": {"a": 15, "b": 15, "c": 16}, "isotopically_pure_conductivity_W_per_m_K": 15, "conductivity_in_100_nm_grains_W_per_m_K": 7.1, "conductivity_by_axis_within_one_100_nm_grain_W_per_m_K": {"a": 7.2, "b": 7.2, "c": 7.0}, "frequency_below_which_heat_is_carried_in_100_nm_grains_cm-1": {"50%": 95, "90%": 249}, "percent_of_heat_by_the_lowest_three_branches_in_100_nm_grains": 70, "lattice_thermal_diffusivity_mm2_per_s": 5.5, "isochoric_heat_capacity_MJ_per_m3_K": 2.78, "heat_carriers": {"median_free_path_nm": 130, "median_speed_km_per_s": 3.5, "median_lifetime_ps": 30, "percent_of_heat_capacity_that_carries_half_the_heat": 0.42}, "frequency_below_which_heat_is_carried_cm-1": {"50%": 69, "90%": 169}, "percent_of_heat_by_frequency_cm-1": {"0 to 25": 7, "25 to 50": 25, "50 to 75": 27, "75 to 100": 18, "100 to 125": 8, "125 to 150": 3, "150 to 175": 3, "175 to 200": 3, "200 to 225": 1, "225 to 250": 1, "over 250": 5}, "percent_of_heat_by_branch": {"1": 24, "2": 30, "3": 32, "4": 2, "5": 3, "6": 2, "7 to 30": 7}, "modes_that_carry_the_most_heat": [{"branch": 3, "at": "q = (1/11, 0, 0)", "equivalent_wavevectors": 6, "frequency_cm-1": 48, "speed_km_per_s": 7.0, "lifetime_ps": 88, "percent_of_heat": 9.4}, {"branch": 3, "at": "q = (0, 0, 1/3)", "equivalent_wavevectors": 2, "frequency_cm-1": 52, "speed_km_per_s": 6.5, "lifetime_ps": 140, "percent_of_heat": 5.8}, {"branch": 1, "at": "q = (1/11, 0, 0)", "equivalent_wavevectors": 6, "frequency_cm-1": 24, "speed_km_per_s": 3.6, "lifetime_ps": 150, "percent_of_heat": 4.2}, {"branch": 2, "at": "q = (1/11, 0, 1/3)", "equivalent_wavevectors": 6, "frequency_cm-1": 38, "speed_km_per_s": 3.6, "lifetime_ps": 140, "percent_of_heat": 4.0}, {"branch": 1, "at": "q = (0, 1/11, 1/3)", "equivalent_wavevectors": 6, "frequency_cm-1": 37, "speed_km_per_s": 3.5, "lifetime_ps": 130, "percent_of_heat": 3.6}, {"branch": 3, "at": "q = (1/11, 0, 1/3)", "equivalent_wavevectors": 6, "frequency_cm-1": 71, "speed_km_per_s": 6.6, "lifetime_ps": 35, "percent_of_heat": 3.4}, {"branch": 3, "at": "q = (1/11, 1/11, 0)", "equivalent_wavevectors": 6, "frequency_cm-1": 81, "speed_km_per_s": 6.5, "lifetime_ps": 33, "percent_of_heat": 2.4}, {"branch": 2, "at": "q = (1/11, 0, 0)", "equivalent_wavevectors": 6, "frequency_cm-1": 25, "speed_km_per_s": 3.7, "lifetime_ps": 80, "percent_of_heat": 2.4}], "heat_capacity_weighted_anharmonic_linewidth_percent_of_frequency": 1.1, "cubic_forces_at_classical_thermal_displacements_percent_of_harmonic": 14, "four_phonon_percent_of_heat_carrying_phonons_scattering": 4, "tunnelling_percent_of_conductivity": 1}, "structure": {"cell": {"a": 5.242, "c": 14.137}, "sites": [["In", "6c", 0, 0, 0.1371], ["Cr", "6c", 0, 0, 0.3445], ["O", "18f", 0.0219, 0.3091, 0.255]], "relaxed_in": "r²SCAN+U (U = 1 eV on Cr)", "starting_structure": "a calculated one from the Alexandria database"}, "ground_state": {"method": "r²SCAN+U", "program": "dft", "energy_above_hull_meV_per_atom": 42, "magnetic_order": "ferromagnetic", "kind_of_order_is_decided_in_this_method": false}, "notes_on_the_results": {"notes": ["The conductivity would be 4% higher without four-phonon scattering, and unchanged in the relaxation-time approximation.", "Our own correction for the longest sound waves, which phono3py's mesh samples poorly, gives 17% of the conductivity.", "By the fitted force constants, the lowest optical mode at Γ is 145 cm⁻¹, moving the atoms mostly along c, with 96% of its kinetic energy on In; and the lowest mode of the waves that double the cell, at q = (1/2, 0, 1/2), is 103 cm⁻¹, with 75% of its kinetic energy on In and 16% on O. A mode can be low because its atoms are heavy, so these shares needn't show which atom is held most loosely.", "A separate calculation of its harmonic spectrum, by frozen waves, found no imaginary mode at its own wavevectors.", "The remaining notes are on the crystal's structure and ground state.", "The magnetic order is undecided, since the lowest states are too close to rank with confidence.", "The gap depends on the order: in r²SCAN+U and on the same k-points, another state, with opposed spins and no net moment, has a gap that is 0.29 eV wider."]}, "run_times": {"this_property": ["Drawing of randomly displaced supercells: 2 s on 4 vCPUs (AMD EPYC).", "r²SCAN+U single point, 110 runs (spin-polarised): from 7 s (50 atoms, 6 k-points) to 29 s (50 atoms, 9 k-points) on 16 vCPUs, summing to 32 min.", "r²SCAN+U single point, 36 runs (30 atoms, spin-polarised): from 13 s to 24 s (both of those: 12 k-points) on 4 vCPUs (AMD EPYC), summing to 12 min.", "PBEsol+U single point, 2 runs (10 atoms, spin-polarised): 4 s (98 k-points) and 8 s (7×7×7 k-mesh) on 4 vCPUs (AMD EPYC).", "PBEsol+U relaxation (10 atoms, 98 k-points, spin-polarised, 5 steps): 7 s on 4 vCPUs (AMD EPYC).", "PBEsol+U single point with band energies (10 atoms, 7×7×7 k-mesh, bands at 92 k-points, spin-polarised): 8 s on 16 vCPUs (Intel Xeon).", "PBEsol+U single point with band energies, 2 runs (10 atoms, 7×7×7 k-mesh, spin-polarised): 8 s (bands at 15 k-points) and 9 s (bands at 18 k-points) on 4 vCPUs (AMD EPYC).", "PBEsol+U DFPT permittivity and Born charges with their ground state (10 atoms, 5×5×5 k-mesh, further k-points of its own for the field's response, spin-polarised): 22 s on 16 vCPUs (Intel Xeon).", "phono3py and FourPhonon, phonon Boltzmann transport with three-phonon scattering and randomly sampled four-phonon processes, after a fit of force constants to given forces (10 atoms, 1,089 three-phonon q-points): 3.7 min on 16 vCPUs (Intel Xeon).", "Together these used 10 vCPU-hours."]}}